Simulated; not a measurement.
{"formula": "Cu2HgSiTeS3", "space_group": "Cm", "property": "point defect", "of": {"defect": "Al on Si's site"}, "method": {"name": "r²SCAN supercell at one k-point, searched from several starting structures in PBEsol, corrected for its size, and set against HSE06's band edges", "program": "VASP 6.6.1, with our DFT code for the band edges and the permittivity, and pydefect 0.10.1 for the correction", "known_error": "Twenty-four acceptors' levels were 0.26 eV from measured ones on average, and mostly too deep; formation energies were 0.5 eV off for Schottky and Frenkel pairs, nearly all in halides, and a like calculation of neutral oxygen vacancies was 0.8 eV off."}, "notes": ["Charges from +1 to −1 were calculated, in a supercell of 48 atoms whose images lie 10.3 Å apart. There, at one mean-value k-point, away from Γ, VASP relaxed eight defect structures with PBEsol, and then, with r²SCAN, the best at each charge that the defect held. A relaxation stops, often at its first step in the second functional, once it is predicted to gain under 4 meV more in the first or 8 meV in the second, and that gain is counted. One that runs out of steps may have up to 50 meV left. The size correction (after Kumagai and Oba) uses a static permittivity of 12 to 21 by axis.", "Only the nearest neighbours are listed, so longer bonds may be left out.", "The remaining notes are on the crystal's structure and ground state.", "r²SCAN puts Cu's and Ag's filled d levels too high, so such a compound's gap is typically 0.6 to 1.1 eV too narrow, and can close."], "caution": "Some of these results are doubtful; see the notes after them.", "structure": {"cell": {"a": 8.026, "b": 7.975, "c": 6.559, "beta": 125.86}, "sites": [["Cu", "4b", 0, 0.2242, 0], ["Hg", "2a", 0.4974, 0, 0.4831], ["Si", "2a", 0.9566, 0, 0.454], ["Te", "2a", 0.341, 0, 0.7563], ["S", "2a", 0.8876, 0, 0.7272], ["S", "4b", 0.348, 0.2834, 0.2122]], "relaxed_in": "r²SCAN", "starting_structure": "a calculated one from the Open Quantum Materials Database"}, "values": {"host_band_gap_eV": 1.21, "stable_charges": [0, -1], "further_charges_may_be_stable": true, "transition_levels": [{"charges": "0/-1", "above_valence_band_eV": null, "below_conduction_band_eV": null}], "formation_energy_with_fermi_level_at_valence_band_top_eV": {"0": null, "-1": 1.22}, "formation_energy_with_fermi_level_in_mid_gap_eV": 0.62, "growth_for_these_energies": {"favours_the_defect": "most", "chemical_potentials_from_elements_at_0_K_eV": {"Al": -1.86, "Si": -0.28}, "in_equilibrium_with": ["the phases into which the crystal would decompose, in its place", "solid Cu₄Si from our own calculations", "solid SiS₂ from the Materials Project", "solid Cu₅Si₂S₇ (structure by analogy)", "solid CuAlS₂ from the Materials Project"]}}, "ground_state": {"method": "r²SCAN", "program": "our DFT code", "energy_above_hull_meV_per_atom": 91, "magnetic_order": "none"}, "notes_on_the_results": {"notes": ["Aligned by the mean electrostatic potential, HSE06's valence-band top lies 0.58 eV below r²SCAN's, and its conduction-band bottom 0.11 eV above r²SCAN's, whose gap is 0.52 eV with the supercell's settings. These values leave out spin–orbit coupling, which hardly changes the ground state's gap. Unless it is said below, a deep level stays put while those edges move, so its depth changes by that edge's shift.", "The level (0/−1) isn't settled: at a charge of 0, the search for a trapped hole found only one that has at most a quarter of its orbital on any one atom, and whose depth this method can't give. It isn't known whether the defect can turn positive.", "At a charge of −1, it has 3 S at 2.25 Å and 1 Te at 2.58 Å, where Si had 3 S at 2.16 Å and 1 Te at 2.51 Å.", "These energies put the crystal 91 meV per atom above its competing phases of other formulas, so it is taken as level with them, which narrows the chemical potentials' range or fixes them.", "These further numbers aren't settled. A state at a charge of 0 isn't counted, since a carrier might trap itself more deeply. If it is counted, then by r²SCAN's own states, at 0 and −1, (0/−1) lies 0.59 eV above the valence-band top. At a charge of 0 the search for a trapped hole found one that is bound by 0.12 eV, but only 19% of it lies on its leading atom. The distortion that traps the hole costs 0.15 eV, so that its light would peak at 0.93 eV.", "These numbers aren't settled, and are only for information. With the Fermi level at the valence-band top, the formation energy came out at 1.18 eV or less at a charge of 0. A bound isn't a run's energy, but that of the next charge with a weakly bound carrier added.", "No growth is in equilibrium with so unstable a crystal. Its own atoms' chemical potentials are on average 0.09 eV higher than those that are used, and one element's may be many times that, which would shift the formation energies, but not the levels."]}, "run_times": {"this_property": ["Our DFT code, r²SCAN single point (8 atoms, 60 k-points): 6 s on 4 vCPUs (AMD EPYC 9R45).", "Our DFT code, HSE06 single point with band energies (8 atoms, 80 k-points, bands at 2 k-points): 82 s on 16 vCPUs (Intel Xeon).", "Our DFT code, r²SCAN single point with band energies (8 atoms, 5×5×5 k-mesh, bands at 4 k-points): 12 s on 4 vCPUs (Intel Xeon).", "Our DFT code, r²SCAN DFPT Γ-point phonons, permittivity and Born charges with their ground state (8 atoms, 245 k-points, further k-points of its own for the field's response): 90 s on 16 vCPUs (AMD EPYC).", "pydefect, finite-size charge corrections, 10 runs: 2 to 3 s each on 4 vCPUs (AMD EPYC), summing to 24 s.", "Its runs, timed or not, include those on the perfect crystal, and any on an element, but not those behind its hull of competing phases."]}}